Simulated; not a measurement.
{"formula": "LiRa2ReO6", "space_group": "Fm-3m", "property": "spin–orbit splittings at the band edges", "method": {"name": "r²SCAN with spin–orbit coupling", "program": "dft", "known_error": "In our tests on 11 semiconductors with no atom heavier than tellurium, r²SCAN's split-off energies were typically 5% under the measured ones (in Carrier and Wei, arXiv:cond-mat/0403409), while its gaps are usually too narrow, and its spin splittings have had only one test against measurement (Sakano et al., arXiv:1205.3005)."}, "notes": ["The bands, and so the gap, were made self-consistent with spin–orbit coupling, with no atom moved.", "The crystal has an inversion, which with time reversal keeps every level twofold, so no band's spins are split.", "The ground state's gap with the coupling is from another run, whose band edges were sought in another way.", "Coordinates of k are in the reciprocal axes of the conventional cell.", "The remaining notes are on the crystal's structure and ground state.", "Nearly all the compounds of Ra from which the hull is built are copies of like elements' compounds, so a missing competing phase is likelier than usual.", "The gap in r²SCAN is typically 20 to 30% too narrow, by our tests."], "structure": {"cell": {"a": 8.289}, "sites": [["Li", "4a", 0, 0, 0], ["Ra", "8c", 0.25, 0.25, 0.25], ["Re", "4b", 0.5, 0.5, 0.5], ["O", "24e", 0.2725, 0, 0]], "relaxed_in": "r²SCAN", "starting_structure": "a guess, made by putting other elements into another crystal's structure, with its cell estimated from like compounds, by learned potentials and a fit to DFT's volumes"}, "values": {"r²SCAN_gap_without_the_coupling_eV": 2.39, "r²SCAN_gap_with_the_coupling_eV": 2.34, "valence_top_at": "near k = (0.15, 0.15, 0.15)", "conduction_bottom_at": "X", "valence_spin_splitting_meV": 0, "valence_spin_splitting_coefficient_α_eV_Å": 0, "conduction_spin_splitting_meV": 0, "conduction_spin_splitting_coefficient_α_eV_Å": 0}, "ground_state": {"method": "r²SCAN", "program": "dft", "energy_above_hull_meV_per_atom": 0, "magnetic_order": "none"}, "notes_on_the_results": {"notes": ["Without the coupling, the valence edge at Γ is a threefold level. With it, the second pair of levels there lies under 1 meV lower than the first, and the third 18 meV lower. The closest fit to one threefold level has a split-off energy of 18 meV. That doesn't count as a value, since without the coupling another level lies only 276 meV beyond it, and may be among those pairs.", "Without the coupling, the conduction edge isn't a threefold level that lies clear of the other bands, so it gets no split-off energy."]}, "run_times": {"this_property": ["r²SCAN+SOC single point with band energies (10 atoms, 4×4×4 k-mesh, with a search for the band edges over many further k-points): 31 s on 16 vCPUs (Intel Xeon)."]}}